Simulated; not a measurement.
{"formula": "ScIrSn", "space_group": "P6_3/mmc", "property": "Mössbauer parameters", "of": {"nucleus": "119Sn"}, "method": {"name": "r²SCAN", "program": "dft", "known_error": "In our tests its isomer shifts missed 27 measured ones by 0.12 mm/s on average, and its splittings were typically a quarter off, and too large for tin(II)."}, "notes": ["The parameters are for atoms at rest. Velocities are for the γ ray of 23.87 keV. The splitting has the sign of eQVzz, for the excited level's tabulated quadrupole moment Q of −132 mb (Stone, IAEA, INDC(NDS)-0833, 2021).", "The isomer shift is against CaSnO₃ or SnO₂, from the density at the nucleus by a straight line that is fitted to the measured shifts of 27 sites. How well it ranks similar crystals hasn't been tested.", "Spin–orbit coupling is left out, which can move the gradients at and beside Ir and Sn. In our tests it moved some heavy elements' by next to nothing, and Bi's in Bi₂Se₃ by over half."], "values": {"sites": {"Sn": {"isomer_shift_mm_per_s": 1.51, "quadrupole_splitting_mm_per_s": -2.2, "Vzz_1e21_V_per_m2": 26.6, "asymmetry": 0, "Vzz_axis": "along c"}}}, "structure": {"cell": {"a": 4.596, "c": 6.075}, "sites": [["Sc", "2a", 0, 0, 0], ["Ir", "2c", "1/3", "2/3", 0.25], ["Sn", "2d", "1/3", "2/3", 0.75]], "relaxed_in": "r²SCAN", "starting_structure": "a calculated one from the Alexandria database"}, "ground_state": {"method": "r²SCAN", "program": "dft", "energy_above_hull_meV_per_atom": 61, "magnetic_order": "none"}, "notes_on_the_results": {"notes": ["By Löwdin's projections, Sn's valence shell holds 1.37 s and 3.06 p electrons, of which the p orbital along the axis of Vzz holds 0.88 electrons, and the two across it 1.09 each on average. These counts move charge from anions to cations, so they compare only between sites with like neighbours, and to about 0.03 electron. In our tests such counts followed large changes of a gradient, but not always those of about 10%. In a few test crystals an s electron was worth about +3.6 mm/s of shift, and a p electron −0.4.", "The remaining notes are on the crystal's structure and ground state.", "The crystal lies 61 meV per atom above another structure of this formula, one built by analogy with a form of LuIrSn, in space group P-62m."]}, "run_times": {"this_property": ["r²SCAN single point with electric field gradients (6 atoms, 4,536 k-points): 11 s on 16 vCPUs (Intel Xeon).", "r²SCAN single point with electric field gradients (6 atoms, 2,156 k-points): 21 s on 4 vCPUs (Intel Xeon).", "r²SCAN single point (6 atoms, 968 k-points): 24 s on 4 vCPUs (Intel Xeon).", "Together these used 5.9 vCPU-minutes."]}}